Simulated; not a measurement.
{"formula": "VWSe2S2", "space_group": "P-6m2", "property": "phonon spectrum", "method": {"name": "harmonic phonons by finite displacements in r²SCAN+rVV10", "program": "The DFT code for the forces and phonopy 4.13 for the interpolation, with our own scripts for the force constants and sums", "known_error": "In our tests on crystals that r²SCAN makes magnetic metals, the highest optical frequency at Γ, without any longitudinal shift, was typically 4% from the measured one and at worst 19% (12 crystals), but it gave a stable ferromagnet (hcp Co) a large imaginary mode in two programs."}, "notes": ["The force constants are from frozen waves at 8 distinct wavevectors, on a superlattice that is at least 12 Å across. The softest waves were calculated again with more k-points.", "The electrons are smeared by 0.15 eV, which weakens any anomaly that comes from the Fermi surface.", "The sums over the modes are given whether or not the crystal survives to each temperature, and leave out anharmonicity, thermal expansion, the electrons' part and the spins' part.", "The k-points can move a metal's low modes far: in our tests a denser mesh raised one by half in one metal, and made a large imaginary one real in another.", "The spectrum is that of this magnetic state, and weak moments that the real metal lacks could hide an instability.", "An instability that the Fermi surface causes between the calculated wavevectors could be missed, as could a weak one to a uniform strain.", "The Debye temperature is that of a Debye spectrum with the same mean frequency, and can lie far from the usual one, which rests on the sound waves.", "The dispersion's lines are in the reciprocal axes of the conventional cell, and run from Γ up to the wave that doubles the primitive cell. A point with * is interpolated, which is least sure for the lowest branches, and can make a real mode imaginary.", "The values leave out spin–orbit coupling.", "The remaining notes are on the crystal's structure and ground state.", "r²SCAN+rVV10 can choose the wrong magnetic order, or give one to a crystal that really has none."], "caution": "Some of these results are doubtful; see the notes after them.", "structure": {"cell": {"a": 3.238, "c": 12.707}, "sites": [["V", "1a", 0, 0, 0], ["W", "1d", "1/3", "2/3", 0.5], ["Se", "2h", "1/3", "2/3", 0.1265], ["S", "2g", 0, 0, 0.3788]], "relaxed_in": "r²SCAN+rVV10", "starting_structure": "a calculated one, made by putting other elements into a structure from the Materials Project or the Crystallography Open Database and relaxing it with the learned potential PET-OMat"}, "values": {"has_imaginary_modes": false, "highest_frequency_cm-1": 427, "optical_frequencies_at_gamma_cm-1": [24, 24, 45, 133, 133, 232, 284, 284, 289, 289, 345, 345, 374, 419, 427], "frequencies_at_zone_boundary_cm-1": {"A": [16, 16, 18, 18, 30, 33, 133, 133, 232, 284, 284, 289, 289, 345, 345, 374, 419, 427], "M": [115, 127, 128, 140, 156, 169, 172, 192, 211, 290, 293, 313, 329, 336, 348, 359, 362, 402], "L": [115, 127, 129, 140, 156, 170, 171, 192, 211, 290, 293, 313, 329, 336, 348, 359, 362, 402]}, "dispersion_cm-1": {"(ζ, 0, 0)": {"ζ = 0": [0, 0, 0, 24, 24, 45, 133, 133, 232, 283, 283, 289, 289, 345, 345, 374, 419, 427], "ζ = 1/8*": [29, 46, 46, 53, 78, 80, 137, 148, 220, 288, 293, 299, 302, 343, 345, 363, 414, 415], "ζ = 1/4": [67, 81, 84, 93, 135, 142, 146, 177, 203, 294, 302, 324, 326, 336, 338, 348, 384, 409], "ζ = 3/8*": [107, 107, 119, 123, 153, 163, 171, 193, 202, 295, 303, 310, 332, 341, 342, 357, 358, 404], "ζ = 1/2": [115, 127, 128, 140, 156, 169, 172, 192, 211, 290, 293, 313, 329, 336, 348, 359, 362, 402]}, "(ζ, ζ, 0)": {"ζ = 0": [0, 0, 0, 24, 24, 45, 133, 133, 232, 283, 283, 289, 289, 345, 345, 374, 419, 427], "ζ = 1/6*": [77, 94, 103, 112, 142, 149, 156, 181, 198, 301, 308, 324, 325, 333, 339, 347, 373, 406], "ζ = 1/4": [118, 135, 140, 142, 156, 163, 177, 190, 196, 284, 309, 324, 331, 338, 339, 350, 351, 397], "ζ = 1/3*": [138, 140, 143, 147, 168, 176, 177, 190, 195, 268, 316, 325, 327, 340, 344, 347, 348, 392], "ζ = 1/2": [115, 127, 128, 140, 156, 169, 172, 192, 211, 290, 293, 313, 329, 336, 348, 359, 362, 402]}, "(0, 0, ζ)": {"ζ = 0": [0, 0, 0, 24, 24, 45, 133, 133, 232, 283, 283, 289, 289, 345, 345, 374, 419, 427], "ζ = 1/8*": [5, 5, 9, 23, 23, 44, 133, 133, 232, 283, 283, 289, 289, 345, 345, 374, 419, 427], "ζ = 1/4*": [9, 9, 17, 22, 22, 41, 133, 133, 232, 283, 283, 289, 289, 345, 345, 374, 419, 427], "ζ = 3/8*": [13, 13, 20, 20, 25, 37, 133, 133, 232, 283, 283, 289, 289, 345, 345, 374, 419, 427], "ζ = 1/2": [16, 16, 18, 18, 30, 33, 133, 133, 232, 284, 284, 289, 289, 345, 345, 374, 419, 427]}}, "density_of_states": {"bin_width_cm-1": 25, "percent_of_modes": [0, 2, 3, 4, 7, 12, 11, 8, 3, 0, 0, 7, 9, 18, 8, 2, 5, 0]}, "mean_frequency_cm-1": 239, "mean_frequency_by_element_cm-1": {"V": 270, "W": 168, "Se": 170, "S": 328}, "debye_temperature_of_the_mean_frequency_K": 459, "widest_gap_cm-1": 36, "branch_groups": [{"branches": 9, "range_cm-1": [0, 232], "kinetic_energy_percent": {"Se": 59, "W": 27}}, {"branches": 9, "range_cm-1": [268, 427], "kinetic_energy_percent": {"S": 60, "V": 26}}], "zero_point_energy_meV_per_atom": 44.5, "vibrational_free_energy_meV_per_atom": {"50 K": 44, "100 K": 42, "200 K": 29, "298 K": 6, "600 K": -104, "1000 K": -308}, "vibrational_entropy_J_per_K_mol_atoms": {"50 K": 2.0, "100 K": 7.2, "200 K": 17.9, "298 K": 26.2, "600 K": 42.5, "1000 K": 55.0}, "isochoric_heat_capacity_J_per_K_mol_atoms": {"50 K": 4.3, "100 K": 11.3, "200 K": 19.2, "298 K": 22.0, "600 K": 24.1, "1000 K": 24.7}, "isochoric_specific_heat_at_298_K_J_per_g_K": 0.289, "mean_on_site_force_constant_N_per_m": {"V": 241, "W": 408, "Se": 155, "S": 214}, "rms_displacement_along_one_axis_at_298_K_Å": {"V": 0.08, "W": 0.065, "Se": 0.084, "S": 0.076}, "rms_displacement_along_one_axis_at_0_K_Å": {"V": 0.04, "W": 0.027, "Se": 0.039, "S": 0.044}, "rms_displacement_by_axis_at_298_K_Å": {"V": {"c": 0.096, "perpendicular to c": 0.07}, "W": {"c": 0.076, "perpendicular to c": 0.059}, "Se": {"c": 0.091, "perpendicular to c": 0.08}, "S": {"c": 0.081, "perpendicular to c": 0.073}}}, "ground_state": {"method": "r²SCAN+rVV10", "program": "dft", "energy_above_hull_meV_per_atom": 21, "magnetic_order": "ferromagnetic", "kind_of_order_is_decided_in_this_method": false}, "notes_on_the_results": {"notes": ["The zone's boundary is listed only where a wave doubles the cell. The softest mode there has 74% of its kinetic energy on W and 26% on S, and moves the atoms mostly perpendicular to c.", "The displacements are rough, since they rest on long waves that slide layers, chains or molecules past one another.", "It's calculated as a metal, without LO–TO splitting, so if the real crystal has a gap, the top of each band of modes may be too low.", "The forces are those of its calculated ferromagnetic order at 0 K.", "The remaining notes are on the crystal's structure and ground state.", "The magnetic order is undecided, since the lowest states are too close to rank with confidence.", "The V ions lie on a symmetry axis and, by a rough count from the net moment, may have their d level partly filled, and no run started from a Jahn–Teller distortion that alternates from ion to ion. So r²SCAN+rVV10 could have missed a gap that needs such a distortion, or an order of the orbitals or charges.", "Calculated moments can open a gap as narrow as this crystal's in one that is really a metal, as r²SCAN's do in TaSe₂, though a real gap may also be wider."]}, "run_times": {"this_property": ["r²SCAN+rVV10 single point (6 atoms, 1,024 k-points, spin-polarised): 31 s on 4 vCPUs (AMD EPYC).", "r²SCAN+rVV10 single point, 49 runs (spin-polarised): from 23 s (6 atoms, 2,592 k-points) to 4.4 min (24 atoms, 256 k-points) on 16 vCPUs, summing to 1.9 h.", "phonopy, phonon spectrum and thermal properties from given force constants (6 atoms): 2 s on 4 vCPUs (AMD EPYC).", "phonopy, phonon density of states from given force constants (6 atoms): 2 s on 4 vCPUs (AMD EPYC).", "phonopy, phonon dispersion from given force constants (6 atoms): 2 s on 4 vCPUs (AMD EPYC).", "Together these used 31 vCPU-hours."]}}